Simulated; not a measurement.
{"series": "Core levels of the products of the adsorption of the monoaminosilanes on bare β-Si₃N₄(0001)", "what_changes": "the amino group", "about": "These values are gathered from the members' own records, and the series may have further members that aren't given here. A pair of members is compared in the methods that have both. The methods disagree on it if two put it in opposite orders, each by more than any stated margin, and it's otherwise too close to tell if one is within that margin. Signs are counted likewise. A percentage is null where the mean size is within the margin. Agreement between methods doesn't show that they're right.", "quantities": [{"quantity": "Si 2p3/2 binding energy from the clean face's vacuum level, in eV", "methods_and_checks": ["Plane-wave PAW DFT in VASP 6.6.1, as the difference of total energies with and without a core hole, corrected on a surface for the hole's periodic images. Each functional takes the same structure, which r²SCAN+rVV10 in our DFT code relaxed, mostly from a learned potential's proposal. Each element's binding energies are tied to one measured line, so the functionals' agreement on their size shows little, and it's their changes between members that test them. The runs have a frozen core, and on our test molecules r²SCAN's 2p shifts of Al, Si, P and S were on average 6 to 7% larger than all-electron PySCF's, by up to 0.6 eV, and some metals' were off by as large a share or more. A small shift whose initial- and final-state parts nearly cancel can be off by a larger one. A member with unlike atoms of an element gives the sort that its note names. Unless the quantity names an element, that atom can be of another element from one member to the next, as the one that binds comes first. Outside metals each face has its own zero, its vacuum level, so a change of binding energy between faces includes that of their potentials, and spectra wouldn't show it as it stands. Members can differ in their site and coverage, and their own records have the known errors."], "members": [{"member": "SiH3(NMe2)", "note": "2p3/2 of Si in C2H8NSi, bonded to 2 H and N, and to N of the surface; its sort is unchecked against measurements", "r²SCAN": 107.44, "HSE06": 107.48, "PBEsol": 107.35}, {"member": "SiH3(NiPr2)", "note": "2p3/2 of Si in C6H14NSi, bonded to 2 H and N, and to N of the surface; its sort is unchecked against measurements", "r²SCAN": 106.49, "HSE06": 106.52, "PBEsol": 106.43}, {"member": "SiH3(NSi2H6)", "note": "2p3/2 of Si in H6NSi3, bonded to 2 H and N, and to N of the surface; the mean of 2 at 107.43 and 1 at 107.89 in r²SCAN; its sort is unchecked against measurements", "r²SCAN": 107.59, "HSE06": 107.67, "PBEsol": 107.46}], "agreement": {"margin": 0.1, "all methods": {"on_each_member's_sign": {"agree": 3, "disagree": 0}, "on_each_pair's_order": {"agree": 3, "disagree": 0}}, "HSE06 against r²SCAN": {"on_each_member's_sign": {"agree": 3, "disagree": 0}, "on_each_pair's_order": {"agree": 3, "disagree": 0}, "mean_difference": 0.05, "mean_absolute_difference_as_percent_of_the_mean_size": 0.0, "mean_absolute_difference_in_changes_between_members_as_percent_of_their_mean_size": 4.5}, "PBEsol against r²SCAN": {"on_each_member's_sign": {"agree": 3, "disagree": 0}, "on_each_pair's_order": {"agree": 3, "disagree": 0}, "mean_difference": -0.0933, "mean_absolute_difference_as_percent_of_the_mean_size": 0.1, "mean_absolute_difference_in_changes_between_members_as_percent_of_their_mean_size": 6.4}}}, {"quantity": "shift of the named atom's line from the free molecule's, in eV", "methods_and_checks": ["Plane-wave PAW DFT in VASP 6.6.1, as the difference of total energies with and without a core hole, corrected on a surface for the hole's periodic images. Each functional takes the same structure, which r²SCAN+rVV10 in our DFT code relaxed, mostly from a learned potential's proposal. Each element's binding energies are tied to one measured line, so the functionals' agreement on their size shows little, and it's their changes between members that test them. The runs have a frozen core, and on our test molecules r²SCAN's 2p shifts of Al, Si, P and S were on average 6 to 7% larger than all-electron PySCF's, by up to 0.6 eV, and some metals' were off by as large a share or more. A small shift whose initial- and final-state parts nearly cancel can be off by a larger one. A member with unlike atoms of an element gives the sort that its note names. Unless the quantity names an element, that atom can be of another element from one member to the next, as the one that binds comes first. Outside metals each face has its own zero, its vacuum level, so a change of binding energy between faces includes that of their potentials, and spectra wouldn't show it as it stands. Members can differ in their site and coverage, and their own records have the known errors."], "members": [{"member": "SiH3(NMe2)", "note": "2p3/2 of Si in C2H8NSi, bonded to 2 H and N, and to N of the surface; counted from free SiH3(NMe2)'s Si bonded to 3 H and N; its sort is unchecked against measurements", "r²SCAN": 0.73, "HSE06": 0.76, "PBEsol": 0.67}, {"member": "SiH3(NiPr2)", "note": "2p3/2 of Si in C6H14NSi, bonded to 2 H and N, and to N of the surface; counted from free SiH3(NiPr2)'s Si bonded to 3 H and N; its sort is unchecked against measurements", "r²SCAN": 0.08, "HSE06": 0.08, "PBEsol": 0.05}, {"member": "SiH3(NSi2H6)", "note": "2p3/2 of Si in H6NSi3, bonded to 2 H and N, and to N of the surface; the mean of 2 at 0.28 and 1 at 0.73 in r²SCAN; counted from free SiH3(NSi2H6)'s Si bonded to 3 H and N; its sort is unchecked against measurements", "r²SCAN": 0.43, "HSE06": 0.52, "PBEsol": 0.36}], "agreement": {"margin": 0.1, "all methods": {"on_each_member's_sign": {"agree": 2, "disagree": 0, "too_close_to_tell": 1}, "on_each_pair's_order": {"agree": 3, "disagree": 0}}, "HSE06 against r²SCAN": {"on_each_member's_sign": {"agree": 2, "disagree": 0, "too_close_to_tell": 1}, "on_each_pair's_order": {"agree": 3, "disagree": 0}, "mean_difference": 0.04, "mean_absolute_difference_as_percent_of_the_mean_size": 9.7, "mean_absolute_difference_in_changes_between_members_as_percent_of_their_mean_size": 13.8}, "PBEsol against r²SCAN": {"on_each_member's_sign": {"agree": 2, "disagree": 0, "too_close_to_tell": 1}, "on_each_pair's_order": {"agree": 3, "disagree": 0}, "mean_difference": -0.0533, "mean_absolute_difference_as_percent_of_the_mean_size": 12.9, "mean_absolute_difference_in_changes_between_members_as_percent_of_their_mean_size": 6.2}}}, {"quantity": "N 1s binding energy from the clean face's vacuum level, in eV", "methods_and_checks": ["Plane-wave PAW DFT in VASP 6.6.1, as the difference of total energies with and without a core hole, corrected on a surface for the hole's periodic images. Each functional takes the same structure, which r²SCAN+rVV10 in our DFT code relaxed, mostly from a learned potential's proposal. Each element's binding energies are tied to one measured line, so the functionals' agreement on their size shows little, and it's their changes between members that test them. The runs have a frozen core, and on our test molecules r²SCAN's 2p shifts of Al, Si, P and S were on average 6 to 7% larger than all-electron PySCF's, by up to 0.6 eV, and some metals' were off by as large a share or more. A small shift whose initial- and final-state parts nearly cancel can be off by a larger one. A member with unlike atoms of an element gives the sort that its note names. Unless the quantity names an element, that atom can be of another element from one member to the next, as the one that binds comes first. Outside metals each face has its own zero, its vacuum level, so a change of binding energy between faces includes that of their potentials, and spectra wouldn't show it as it stands. Members can differ in their site and coverage, and their own records have the known errors."], "members": [{"member": "SiH3(NMe2)", "note": "1s of N in C2H8NSi, bonded to 2 C and Si, and to Si of the surface; its sort is unchecked against measurements", "r²SCAN": 406.21, "HSE06": 406.28, "PBEsol": 406.3}, {"member": "SiH3(NiPr2)", "note": "1s of N in C6H14NSi, bonded to 2 C and Si; its sort is unchecked against measurements", "r²SCAN": 403.42, "HSE06": 403.45, "PBEsol": 403.61}, {"member": "SiH3(NSi2H6)", "note": "1s of N in H6NSi3, bonded to 3 Si; its sort is unchecked against measurements", "r²SCAN": 404.09, "HSE06": 404.16, "PBEsol": 404.17}], "agreement": {"margin": 0.1, "all methods": {"on_each_member's_sign": {"agree": 3, "disagree": 0}, "on_each_pair's_order": {"agree": 3, "disagree": 0}}, "HSE06 against r²SCAN": {"on_each_member's_sign": {"agree": 3, "disagree": 0}, "on_each_pair's_order": {"agree": 3, "disagree": 0}, "mean_difference": 0.0567, "mean_absolute_difference_as_percent_of_the_mean_size": 0.0, "mean_absolute_difference_in_changes_between_members_as_percent_of_their_mean_size": 1.4}, "PBEsol against r²SCAN": {"on_each_member's_sign": {"agree": 3, "disagree": 0}, "on_each_pair's_order": {"agree": 3, "disagree": 0}, "mean_difference": 0.12, "mean_absolute_difference_as_percent_of_the_mean_size": 0.0, "mean_absolute_difference_in_changes_between_members_as_percent_of_their_mean_size": 3.9}}}, {"quantity": "C 1s binding energy from the clean face's vacuum level, in eV", "methods_and_checks": ["Plane-wave PAW DFT in VASP 6.6.1, as the difference of total energies with and without a core hole, corrected on a surface for the hole's periodic images. Each functional takes the same structure, which r²SCAN+rVV10 in our DFT code relaxed, mostly from a learned potential's proposal. Each element's binding energies are tied to one measured line, so the functionals' agreement on their size shows little, and it's their changes between members that test them. The runs have a frozen core, and on our test molecules r²SCAN's 2p shifts of Al, Si, P and S were on average 6 to 7% larger than all-electron PySCF's, by up to 0.6 eV, and some metals' were off by as large a share or more. A small shift whose initial- and final-state parts nearly cancel can be off by a larger one. A member with unlike atoms of an element gives the sort that its note names. Unless the quantity names an element, that atom can be of another element from one member to the next, as the one that binds comes first. Outside metals each face has its own zero, its vacuum level, so a change of binding energy between faces includes that of their potentials, and spectra wouldn't show it as it stands. Members can differ in their site and coverage, and their own records have the known errors."], "members": [{"member": "SiH3(NMe2)", "note": "1s of C in C2H8NSi, bonded to 3 H and N; its sort is unchecked against measurements", "r²SCAN": 291.81, "HSE06": 291.84, "PBEsol": 291.75}, {"member": "SiH3(NiPr2)", "note": "1s of C in C6H14NSi, bonded to 2 H and C, and to Si of the surface; the mean of 1 at 289.29 and 1 at 289.67 in r²SCAN; its sort is unchecked against measurements", "r²SCAN": 289.48, "HSE06": 289.53, "PBEsol": 289.62}], "agreement": {"margin": 0.1, "all methods": {"on_each_member's_sign": {"agree": 2, "disagree": 0}, "on_each_pair's_order": {"agree": 1, "disagree": 0}}, "HSE06 against r²SCAN": {"on_each_member's_sign": {"agree": 2, "disagree": 0}, "on_each_pair's_order": {"agree": 1, "disagree": 0}, "mean_difference": 0.04, "mean_absolute_difference_as_percent_of_the_mean_size": 0.0, "mean_absolute_difference_in_changes_between_members_as_percent_of_their_mean_size": 0.9}, "PBEsol against r²SCAN": {"on_each_member's_sign": {"agree": 2, "disagree": 0}, "on_each_pair's_order": {"agree": 1, "disagree": 0}, "mean_difference": 0.04, "mean_absolute_difference_as_percent_of_the_mean_size": 0.0, "mean_absolute_difference_in_changes_between_members_as_percent_of_their_mean_size": 8.6}}}, {"quantity": "shift from the substrate's own line, of a surface atom that the species has changed, in eV", "methods_and_checks": ["Plane-wave PAW DFT in VASP 6.6.1, as the difference of total energies with and without a core hole, corrected on a surface for the hole's periodic images. Each functional takes the same structure, which r²SCAN+rVV10 in our DFT code relaxed, mostly from a learned potential's proposal. Each element's binding energies are tied to one measured line, so the functionals' agreement on their size shows little, and it's their changes between members that test them. The runs have a frozen core, and on our test molecules r²SCAN's 2p shifts of Al, Si, P and S were on average 6 to 7% larger than all-electron PySCF's, by up to 0.6 eV, and some metals' were off by as large a share or more. A small shift whose initial- and final-state parts nearly cancel can be off by a larger one. A member with unlike atoms of an element gives the sort that its note names. Unless the quantity names an element, that atom can be of another element from one member to the next, as the one that binds comes first. Outside metals each face has its own zero, its vacuum level, so a change of binding energy between faces includes that of their potentials, and spectra wouldn't show it as it stands. Members can differ in their site and coverage, and their own records have the known errors."], "members": [{"member": "SiH3(NMe2)", "note": "2p3/2 of surface Si bonded to 3 N, and to N of the species; its sort is unchecked against measurements", "r²SCAN": 0.24, "HSE06": 0.28, "PBEsol": 0.24}, {"member": "SiH3(NiPr2)", "note": "2p3/2 of surface Si bonded to 3 N, and to C of the species; its sort is unchecked against measurements", "r²SCAN": 0.14, "HSE06": 0.16, "PBEsol": 0.16}, {"member": "SiH3(NSi2H6)", "note": "1s of surface N bonded to 2 Si, and to Si of the species; the mean of 1 at 0.88 and 2 at 1.27 in r²SCAN; its sort is unchecked against measurements", "r²SCAN": 1.14, "HSE06": 1.16, "PBEsol": 1.06}], "agreement": {"margin": 0.1, "all methods": {"on_each_member's_sign": {"agree": 3, "disagree": 0}, "on_each_pair's_order": {"agree": 2, "disagree": 0, "too_close_to_tell": 1}}, "HSE06 against r²SCAN": {"on_each_member's_sign": {"agree": 3, "disagree": 0}, "on_each_pair's_order": {"agree": 2, "disagree": 0, "too_close_to_tell": 1}, "mean_difference": 0.0267, "mean_absolute_difference_as_percent_of_the_mean_size": 5.3, "mean_absolute_difference_in_changes_between_members_as_percent_of_their_mean_size": 2.0}, "PBEsol against r²SCAN": {"on_each_member's_sign": {"agree": 3, "disagree": 0}, "on_each_pair's_order": {"agree": 2, "disagree": 0, "too_close_to_tell": 1}, "mean_difference": -0.02, "mean_absolute_difference_as_percent_of_the_mean_size": 6.6, "mean_absolute_difference_in_changes_between_members_as_percent_of_their_mean_size": 10.0}}}]}